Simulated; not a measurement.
{"formula": "C12H6O2Br4", "space_group": "C2", "property": "spin–orbit splittings at the band edges", "method": {"name": "r²SCAN with spin–orbit coupling", "program": "dft", "known_error": "In our tests on 11 semiconductors with no atom heavier than tellurium, r²SCAN's split-off energies were typically 5% under the measured ones (in Carrier and Wei, arXiv:cond-mat/0403409), while its gaps are usually too narrow, and its spin splittings have had only one test against measurement (Sakano et al., arXiv:1205.3005)."}, "notes": ["The bands, and so the gap, were made self-consistent with spin–orbit coupling, with no atom moved.", "Coordinates of k are in the reciprocal axes of the conventional cell.", "The remaining notes are on the crystal's structure and ground state.", "In a crystal of molecules, the gap in r²SCAN+rVV10 was typically 35 to 45% narrower than by G₀W₀ in our tests."], "structure": {"cell": {"a": 23.416, "b": 3.842, "c": 7.533, "beta": 108.19}, "sites": [["C", "4c", 0.0308, 0, 0.4939], ["C", "4c", 0.0425, 0.1214, 0.3338], ["C", "4c", 0.0783, 0.8731, 0.6422], ["C", "4c", 0.1006, 0.1179, 0.3243], ["C", "4c", 0.1357, 0.8643, 0.6278], ["C", "4c", 0.1486, 0.9863, 0.4698], ["H", "4c", 0.0064, 0.2254, 0.218], ["H", "4c", 0.0702, 0.7737, 0.7668], ["H", "4c", 0.2319, 0.8615, 0.5578], ["O", "4c", 0.204, 0.9816, 0.4519], ["Br", "4c", 0.1175, 0.298, 0.1124], ["Br", "4c", 0.1999, 0.6744, 0.8243]], "relaxed_in": "r²SCAN+rVV10", "starting_structure": "a measured one from the Crystallography Open Database"}, "values": {"r²SCAN_gap_without_the_coupling_eV": 3.28, "r²SCAN_gap_with_the_coupling_eV": 3.27, "valence_top_at": "zone-boundary point k = (1, 0, 0)", "conduction_bottom_at": "near k = (0.33, 0.5, 0.08)", "valence_spin_splitting_meV": 0, "valence_spin_splitting_coefficient_α_eV_Å": "under 0.05", "conduction_spin_splitting_meV": 5, "conduction_spin_splitting_coefficient_α_eV_Å": "under 0.05"}, "ground_state": {"method": "r²SCAN+rVV10", "program": "dft", "energy_above_hull_meV_per_atom": 241, "magnetic_order": "none"}, "notes_on_the_results": {"notes": ["Without the coupling, neither edge is a threefold level that lies clear of the other bands, so no split-off energy is given.", "Spins at the valence edge: the band's two branches lie within 1 meV of each other. Near the zone-boundary point k = (1, 0, 0) they have no splitting that is linear in k, or one with a coefficient under 0.05 eV Å. The fit gives about 0.015, which is too small to be resolved here.", "Spins at the conduction edge: the band's two branches lie 4.8 meV apart. The edge lies 0.074 Å⁻¹ from the zone-boundary point k = (0.5, 0.5, 0), where time reversal makes them meet, and under 1 meV lower than the band there. Near that point they have no splitting that is linear in k, or one with a coefficient under 0.05 eV Å. The fit gives about 0.041, which is too small to be resolved here."]}, "run_times": {"this_property": ["r²SCAN single point (24 atoms, 36 k-points): 12 s on 4 vCPUs (AMD EPYC).", "r²SCAN single point (24 atoms, 120 k-points): 11 s on 16 vCPUs (AMD EPYC).", "r²SCAN single point with band energies, 2 runs (24 atoms, 36 k-points): 9 s (bands at 27 k-points) and 12 s (bands at 75 k-points) on 16 vCPUs (AMD EPYC).", "r²SCAN single point with band energies (24 atoms, 36 k-points, bands at 15 k-points): 18 s on 4 vCPUs (AMD EPYC).", "r²SCAN+SOC single point with band energies (24 atoms, 36 k-points, with a search for the band edges over many further k-points): 50 s on 16 vCPUs (AMD EPYC).", "Together these used 24 vCPU-minutes."]}}